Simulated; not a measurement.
{"formula": "HgCdS2", "space_group": "Pmn2_1", "property": "Bader charges", "method": {"name": "r²SCAN+rVV10, with Bader's analysis of the density", "program": "our DFT code", "known_error": "In our tests on over 100 crystals, our DFT code's and VASP's mean charges of an element differed by 0.01 e in the median, and by about 0.3 e at most, in perchlorates, where our DFT code's match a calculation with all the electrons."}, "notes": ["Sites are numbered by element in the order of the structure's list, and are given only where an element's atoms differ by 0.05 e or more.", "A Bader charge is not an oxidation state: in a salt it's usually smaller, and in an alloy it also counts how the atoms share the space.", "Our own script averages the atoms' charges, and gives any maximum of the density on a bond between two like atoms of a non-metal or metalloid to those atoms.", "The values leave out spin–orbit coupling.", "The remaining notes are on the crystal's structure and ground state.", "Without spin–orbit coupling, a narrow gap in r²SCAN+rVV10 of a compound of Sb, Te, Hg or Tl can be too wide as well as too narrow."], "structure": {"cell": {"a": 4.162, "b": 7.181, "c": 6.779}, "sites": [["Hg", "2a", 0, 0.0849, 0], ["Cd", "2a", 0, 0.4175, 0.4984], ["S", "2a", 0, 0.0847, 0.6223], ["S", "2a", 0, 0.4205, 0.1244]], "relaxed_in": "r²SCAN+rVV10", "starting_structure": "a calculated one from the Alexandria database"}, "values": {"mean_charges_e": {"Hg": 0.6, "Cd": 0.94, "S": -0.77}, "charges_of_unlike_sites_e": {"S1": -0.69, "S2": -0.85}, "mean_basin_volumes_Å3": {"Hg": 25.1, "Cd": 20.5, "S": 27.8}}, "ground_state": {"method": "r²SCAN+rVV10", "program": "our DFT code", "energy_above_hull_meV_per_atom": 25, "magnetic_order": "none"}, "run_times": {"this_property": ["Our DFT code, r²SCAN+rVV10 single point with Bader charges (8 atoms, 180 k-points): 12 s on 4 vCPUs (AMD EPYC)."]}}